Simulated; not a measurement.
{"formula": "CaTiIr2Ge", "space_group": "I-4m2", "property": "optical response and colour of a metal", "method": {"name": "r²SCAN", "program": "dft", "known_error": "In our tests on 21 metals, its reflectance near 633 nm missed the measured one by 4 percentage points in the median, but by 19 to 28 in copper, TiN and AuAl₂, and in an earlier test by 38 in VN."}, "notes": ["The spectrum is that of independent particles, without local fields or spin–orbit coupling. The free electrons' damping isn't calculated, but taken as 0.1 eV. The transitions between bands are smeared by 0.1 eV, and their lifetimes, which would smooth peaks and dips, are left out.", "A reflectance is a flat surface's at normal incidence, and the colour is that of its mirror reflection in daylight. They and ε are means over polarisations. The film is free-standing and has that mean ε, and the sunlight is AM1.5G. The sphere is far smaller than the wavelength, and a value for a range is a mean over photon energy. The dip is the lowest clear local minimum from 390 to 750 nm, and its place is only rough.", "The lowest plasmon is taken as the first energy at which ε₁ rises through zero with an ε₂ under 2, or under 5 if that zero is sharp. The strongest peak of energy loss can lie far higher. Over 8 eV ε₁ often grazes zero, so the plasmon can be many eV wide, and another zero could have counted. Its energy hasn't been tested against measurement."], "structure": {"cell": {"a": 4.053, "c": 11.252}, "sites": [["Ca", "2a", 0, 0, 0], ["Ti", "2c", 0, 0.5, 0.25], ["Ir", "4e", 0, 0, 0.3851], ["Ge", "2d", 0, 0.5, 0.75]], "relaxed_in": "r²SCAN", "starting_structure": "a calculated one from the Open Quantum Materials Database"}, "values": {"unscreened_plasma_energy_of_free_electrons_eV": 3.57, "polarisation_of_plasmon_and_onset": "none, as they are those of the mean ε", "lowest_plasmon_eV": 14.85, "interband_onset_eV": null, "reflectance_percent": {"450 nm": 53, "550 nm": 48, "633 nm": 41, "650 nm": 39}, "permittivity_at_633_nm": {"ε1": 11, "ε2": 13}, "dip_in_reflectance": {"wavelength_nm": 670, "reflectance_percent": 39}, "interband_ε2": {"0.5 eV": 35, "0.75 eV": 23, "1 eV": 24, "1.25 eV": 22, "1.5 eV": 16, "2 eV": 13, "3 eV": 13, "5 eV": 11}, "colour_CIELAB": {"L*": 74, "a*": -4, "b*": -5, "C*": 6}, "sunlight_absorbed_by_an_opaque_piece_percent": 49, "daylight_through_a_10_nm_film_percent": 24, "width_of_hyperbolic_range_eV": 0.0, "absorption_of_a_small_sphere_in_water_um2_per_um3": {"400 to 700 nm": 12, "700 to 1350 nm": 7.0}, "mean_interband_ε2_from_800_to_2500_nm": 23}, "ground_state": {"method": "r²SCAN", "program": "dft", "energy_above_hull_meV_per_atom": 85, "magnetic_order": "none"}, "notes_on_the_results": {"notes": ["The mean ε₁ first rises through zero at 0.85 eV, but with an ε₂ of 26 that is too damped to count as a plasmon. The lowest zero that is sharp, or has little loss, is the plasmon at 14.85 eV. By axis, the lowest plasmons are: none under 8 eV (a zero at 0.78 eV is too damped) across c and 7.81 eV (a zero at 0.95 eV is too damped) along c.", "Up to 8 eV, the mean ε₂ of the transitions between bands has a local peak of 24 at 2.6 eV. It is already over 1 at 0.3 eV, the lowest energy that is looked at, so no onset is given. A clear window, in which it stays under 1 just above the plasmon, is looked for only where the plasmon lies under 5 eV.", "At 633 nm, depending on the polarisation, it reflects 39% across c and 44% along c, a contrast of 4 points by the unrounded values.", "Between 0.5 and 5 eV, a small sphere of it in water absorbs with its most prominent peak at 1.73 eV, where its cross-section for each volume is 11 μm² per μm³ and ε is 2.7 + 12i for the polarisation that absorbs most. By 5 eV that cross-section has risen further, to 48. The sphere's plasmon needs ε₁ near −3.5 and a small ε₂.", "From 3.19 eV to 3.84 eV, ε₁ is negative for one polarisation and positive for another, and that is the widest of several such stretches. But to count as hyperbolic it has to be larger in size than ε₂ in both, and no such range is 0.05 eV wide. Within that stretch it comes nearest at 3.68 eV, where ε is 3.2 + 13i across c and −3.9 + 15i along c."]}, "run_times": {"this_property": ["r²SCAN single point with independent-particle optics (5 atoms, 800 k-points, 400-point k-mesh for the optics, 85 bands, k·p interpolation between the k-points): 56 s on 4 vCPUs (AMD EPYC)."]}}